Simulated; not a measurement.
{"formula": "SmRhIn", "space_group": "P-62m", "property": "Bader charges", "method": {"name": "r²SCAN, with Bader's analysis of the density", "program": "our DFT code", "known_error": "In our tests on ten compounds of lanthanides with 4f in the core, our DFT code's charge on the lanthanide was 0.03 to 0.08 e higher than VASP's, and no other element's differed by more."}, "notes": ["Sites are numbered by element in the order of the structure's list, and are given only where an element's atoms differ by 0.05 e or more.", "A Bader charge is not an oxidation state: in a salt it's usually smaller, and in an alloy it also counts how the atoms share the space.", "Our own script averages the atoms' charges, and gives any maximum of the density on a bond between two like atoms of a non-metal or metalloid to those atoms.", "Electrons between the atoms, as in an electride, count as an atom's unless the density has a maximum there.", "The remaining notes are on the crystal's structure and ground state.", "A real form can lie above another if it is made at high pressure or temperature. DFT can also misrank two forms, as r²SCAN puts rutile above anatase, and hcp Co above bcc.", "Sm is calculated as trivalent, with its 4f electrons held in the core, so their moment and levels are left out. Its PAW file is pslibrary's, regenerated with an added f projector that was set by agreement with VASP."], "caution": "The crystal's structure or ground state is in some doubt; see the notes after the results.", "values": {"mean_charges_e": {"Sm": 1.47, "Rh": -1.41, "In": -0.06}, "charges_of_unlike_sites_e": {"Rh1": -1.27, "Rh2": -1.48}, "mean_basin_volumes_Å3": {"Sm": 18.9, "Rh": 24.6, "In": 22.0}}, "structure": {"cell": {"a": 7.541, "c": 3.983}, "sites": [["Sm", "3f", 0.4094, 0, 0], ["Rh", "1a", 0, 0, 0], ["Rh", "2d", "1/3", "2/3", 0.5], ["In", "3g", 0.7477, 0, 0.5]], "relaxed_in": "r²SCAN", "starting_structure": "a measured one from the Crystallography Open Database"}, "ground_state": {"method": "r²SCAN", "program": "our DFT code", "energy_above_hull_meV_per_atom": 6, "magnetic_order_without_4f_moments": "none"}, "notes_on_the_results": {"notes": ["The remaining notes are on the crystal's structure and ground state.", "The crystal lies 6 meV per atom above another structure of this formula, one built by analogy with a form of LuRhIn, in space group Pnma."]}, "run_times": {"this_property": ["Our DFT code, r²SCAN single point with Bader charges (9 atoms, 637 k-points): 37 s on 4 vCPUs (AMD EPYC)."]}}